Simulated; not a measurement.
{"formula": "MgNi4Al3", "space_group": "P4/mmm", "property": "electric field gradients and quadrupole couplings", "method": {"name": "r²SCAN", "program": "our DFT code", "known_error": "In our tests on 74 crystals, 83 quadrupole couplings of various elements lay typically 10% from the measured ones, and within 25% four times in five, though small ones can be far off."}, "notes": ["The gradients are for atoms at rest. Vzz is the tensor's principal value of largest size. A coupling is the size of eQVzz/h, for the isotope's tabulated quadrupole moment Q (Stone, IAEA, INDC(NDS)-0833, 2021). A site's number counts its element's sites in the structure's order."], "caution": "Some of these results are doubtful; see the notes after them.", "structure": {"cell": {"a": 2.876, "c": 11.869}, "sites": [["Mg", "1a", 0, 0, 0], ["Ni", "2h", 0.5, 0.5, 0.1471], ["Ni", "2h", 0.5, 0.5, 0.3822], ["Al", "1b", 0, 0, 0.5], ["Al", "2g", 0, 0, 0.2591]], "relaxed_in": "r²SCAN", "starting_structure": "a guess, made by putting other elements into another crystal's structure, and relaxing or resizing it with learned potentials"}, "values": {"sites": {"Mg": {"Vzz_1e21_V_per_m2": -0.42, "asymmetry": 0.0, "isotope": "25Mg", "quadrupole_coupling_size_MHz": 2.01, "highest_NQR_line_MHz": 0.603}, "Ni1": {"Vzz_1e21_V_per_m2": -0.34, "asymmetry": 0.0, "isotope": "61Ni", "quadrupole_coupling_size_MHz": 1.35, "highest_NQR_line_MHz": 0.674}, "Ni2": {"Vzz_1e21_V_per_m2": null}, "Al1": {"Vzz_1e21_V_per_m2": 0.2, "asymmetry": 0.0, "Vzz_axis": "along c", "isotope": "27Al", "quadrupole_coupling_size_MHz": 0.709, "highest_NQR_line_MHz": 0.213}, "Al2": {"Vzz_1e21_V_per_m2": -0.02}}}, "ground_state": {"method": "r²SCAN", "program": "our DFT code", "energy_above_hull_meV_per_atom": 3, "magnetic_order": "none"}, "notes_on_the_results": {"notes": ["In 10²¹ V/m², Vzz comes out as +0.09 (asymmetry 0.00) at Ni2. That isn't given as a value, since it changes much with the k-points.", "At Al1, a coarser mesh of k-points changes the gradient by 6%.", "By Löwdin's projections, Al1's p orbital along the axis of Vzz holds 0.82 electrons, and the two across it 0.83 each on average; Al2's p orbital along the axis of Vzz holds 0.94 electrons, and the two across it 0.83 each on average. These counts move charge from anions to cations, so they compare only between sites with like neighbours, and to about 0.03 electron. In our tests an imbalance of under 0.2 electron followed the gradient poorly.", "The gradient at Ni1 is less sure than the known error says. In our repeats of gradients over 0.3 × 10²¹ V/m² that passed our other checks, our DFT code's and VASP's sizes differed by over a quarter at 17 of 48 sites of Ni and 12 of 44 of Ir, against 4% of all others.", "At Mg and Ni1, a coarser mesh of k-points may change the gradient by up to a quarter, or by 0.04 × 10²¹ V/m² where it is small.", "At Al2 the asymmetry comes out as 0.00, with Vzz along c, and 27Al's coupling and highest NQR line as 0.064 and 0.019 MHz. Only Vzz is given as a value, and it shows only that the gradient is near zero, since in a metal so small a one may be mostly the k-mesh's noise."]}, "run_times": {"this_property": ["Our DFT code, r²SCAN single point with electric field gradients (8 atoms, 3,920 k-points): 14 s on 16 vCPUs (AMD EPYC).", "Our DFT code, r²SCAN single point with electric field gradients (8 atoms, 1,936 k-points): 18 s on 4 vCPUs (AMD EPYC).", "Our DFT code, r²SCAN single point (8 atoms, 864 k-points): 18 s on 4 vCPUs (AMD EPYC).", "Together these used 6.1 vCPU-minutes."]}}